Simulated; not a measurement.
{"formula": "Pr3Cu4Sn4", "space_group": "Immm", "property": "optical response and colour of a metal", "method": {"name": "r²SCAN", "program": "our DFT code", "known_error": "In our tests on 21 metals, its reflectance near 633 nm missed the measured one by 4 percentage points in the median, but by 19 to 28 in copper, TiN and AuAl₂, and in an earlier test by 38 in VN."}, "notes": ["The spectrum is that of independent particles, without local fields or spin–orbit coupling. The free electrons' damping isn't calculated, but taken as 0.1 eV. The transitions between bands are smeared by 0.1 eV, and their lifetimes, which would smooth peaks and dips, are left out.", "A reflectance is a flat surface's at normal incidence, and the colour is that of its mirror reflection in daylight. They and ε are means over polarisations. The film is free-standing and has that mean ε, and the sunlight is AM1.5G. The sphere is far smaller than the wavelength, and a value for a range is a mean over photon energy. The dip is the lowest clear local minimum from 390 to 750 nm, and its place is only rough.", "r²SCAN puts the filled d bands of Cu too high, so any transitions from them begin too low, in a true metal by some tenths of an eV. The 4f electrons of Pr are held in the core, so every transition from or to them is missing.", "The lowest plasmon is taken as the first energy at which ε₁ rises through zero with an ε₂ under 2, or under 5 if that zero is sharp. The strongest peak of energy loss can lie far higher. Over 8 eV ε₁ often grazes zero, so the plasmon can be many eV wide, and another zero could have counted. Its energy hasn't been tested against measurement.", "The remaining notes are on the crystal's structure and ground state.", "Pr is calculated as trivalent, with its 4f electrons held in the core, so their moment and levels are left out. Its PAW file is pslibrary's, regenerated with an added f projector that was set by agreement with VASP.", "The ground state's values with spin–orbit coupling are our DFT code's without it, plus the changes that VASP finds in r²SCAN, since our DFT code can't add it with our PAW files that hold 4f electrons in the core."], "structure": {"cell": {"a": 4.593, "b": 7.027, "c": 15.108}, "sites": [["Pr", "2a", 0, 0, 0], ["Pr", "4j", 0.5, 0, 0.3657], ["Cu", "8l", 0, 0.3193, 0.3332], ["Sn", "4h", 0, 0.1993, 0.5], ["Sn", "4i", 0, 0, 0.2164]], "relaxed_in": "r²SCAN", "starting_structure": "a calculated one from the Materials Project"}, "values": {"unscreened_plasma_energy_of_free_electrons_eV": 2.94, "least_unscreened_plasma_energy_over_polarisations_eV": 2.42, "polarisation_of_plasmon_and_onset": "along a", "lowest_plasmon_eV": 13.63, "interband_onset_eV": null, "reflectance_percent": {"450 nm": 49, "550 nm": 48, "633 nm": 47, "650 nm": 47}, "permittivity_at_633_nm": {"ε1": 7.7, "ε2": 18}, "dip_in_reflectance": {"wavelength_nm": 650, "reflectance_percent": 47}, "interband_ε2": {"0.5 eV": 29, "0.75 eV": 22, "1 eV": 19, "1.25 eV": 27, "1.5 eV": 22, "2 eV": 18, "3 eV": 16, "5 eV": 9.0}, "colour_CIELAB": {"L*": 75, "a*": -1, "b*": -1, "C*": 1}, "sunlight_absorbed_by_an_opaque_piece_percent": 50, "daylight_through_a_10_nm_film_percent": 24, "width_of_hyperbolic_range_eV": 0.0, "absorption_of_a_small_sphere_in_water_um2_per_um3": {"400 to 700 nm": 12, "700 to 1350 nm": 5.0}, "mean_interband_ε2_from_800_to_2500_nm": 22}, "ground_state": {"method": "r²SCAN", "program": "our DFT code", "energy_above_hull_meV_per_atom": 0, "magnetic_order_without_4f_moments": "none"}, "notes_on_the_results": {"notes": ["The free electrons' plasma energy is 2.94 eV (3.6 along a, 2.7 along b and 2.4 along c). The plasmon is given for light polarised along a, where the crystal conducts best. That polarisation's ε₁ first rises through zero at 0.77 eV, but with an ε₂ of 21 that is too damped to count as a plasmon. The lowest zero that is sharp, or has little loss, is the plasmon at 13.63 eV.", "Up to 8 eV, the mean ε₂ of the transitions between bands has a local peak of 26 at 1.3 eV. For light polarised along a, the ε₂ of the transitions between bands is already over 1 at 0.3 eV, the lowest energy that is looked at, so no onset is given. A clear window, in which it stays under 1 just above the plasmon, is looked for only where the plasmon lies under 5 eV.", "At 633 nm, depending on the polarisation, it reflects 45% along a, 47% along b and 50% along c, a contrast of 6 points by the unrounded values.", "The absorption of a small sphere of it in water has no strong, clear peak between 0.5 and 5 eV, but rises to 60 μm² per μm³ by 5 eV. The sphere's plasmon needs ε₁ near −3.5 and a small ε₂.", "From 2.94 eV to 3.77 eV, ε₁ is negative for one polarisation and positive for another, and that is the widest of several such stretches. But to count as hyperbolic it has to be larger in size than ε₂ in both, and no such range is 0.05 eV wide. Within that stretch it comes nearest at 3.26 eV, where ε is 1.3 + 17i along a, −2.2 + 16i along b and 2.0 + 15i along c."]}, "run_times": {"this_property": ["Our DFT code, r²SCAN single point with independent-particle optics (11 atoms, 240 k-points, 84 empty bands): 50 min on 4 vCPUs (AMD EPYC)."]}}